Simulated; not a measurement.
{"title": "On amorphous HfOF₂, one Hf atom takes 4 Cl in exchange for the surface's halide", "sort": "ligand exchange", "process": "A model of a step in thermal atomic layer etching. Materials and reagents are varied systematically, so this pair needn't be a known or workable etch.", "surface": "amorphous HfOF₂. The reacting atom is one of the top Hf atoms, chosen for its bonds to F. As prepared it has 6 F as neighbours, of which 1 F is terminal. But the starting surface here is a rebuilt form that a search found, 0.24 eV below the prepared one in r²SCAN+rVV10, in which the Hf atom has moved 2.1 Å and has 6 F and 1 O as neighbours.", "notation": "Each energy is that of its equation's right side less the left, so it's negative where energy is released. What isn't in square brackets is a gas.", "series": [{"series": "On fluorides and fluorinated surfaces, a metal atom takes 4 Cl in exchange for the surface's halide", "what_changes": "the surface", "here": "amorphous HfOF₂"}, {"series": "On amorphous HfOF₂, one Hf atom takes 4 of an anionic ligand in exchange for the surface's halide", "what_changes": "the ligand", "here": "Cl"}, {"series": "On amorphous HfOF₂, one Hf atom takes one Cl after another", "what_changes": "their number", "here": 4}, {"series": "On fluorides and fluorinated surfaces, a metal atom takes as many Cl as its valence", "what_changes": "the surface", "here": "amorphous HfOF₂"}], "method": {"slab": "The slab is the lowest of 16 melts that were quenched within about 25 ps by the learned potential PET-MAD with D3(BJ). Both its sides were relaxed in r²SCAN+rVV10 before its lowest atoms were held. For this record DFT relaxed all but the 36 held atoms of the slab's 104 (Hf₂₆O₂₆F₅₂), in a periodic cell of 11.80 by 11.80 Å at 90° (1.39 nm²) that is 32.5 Å high.", "dft": "Plane-wave PAW DFT in our DFT code, with a cutoff of 570 eV (around which the plane waves fade out), the Γ point alone, Gaussian smearing of 0.02 eV and a dipole correction. Each gas is one molecule in a box, at the same cutoff. Structures were converged on r²SCAN+rVV10's own forces, to 0.03 eV/Å unless a doubt says otherwise, by our optimiser, in which a learned potential only chooses the next point. Each energy is then a single point with a search for lower electronic states, magnetic ones included. The values in HSE06-D3(BJ), rev-vdW-DF2, RPBE and ωB97M-V are such single points on r²SCAN+rVV10's structures, and not those methods' own minima or saddles. RPBE has no dispersion term, so can put a state that dispersion binds, as it does a large adsorbed molecule, far too high.", "search": "Each changed surface was searched with the potential PET-MAD-S 1.6, learned from r²SCAN without spin, with D3(BJ) added, in 432 to 624 relaxations from random starts, short hot dynamics, ligands placed anew and hops of anions. Only forms in which every ligand is whole and bonded to the reacting atom, and no other metal atom has moved by over 1.6 Å, were counted. Those counts include a deeper search, from new starts and with more moves of anions, for the surface with 3 Cl on its Hf atom and 3 F fewer, the surface with 4 Cl on its Hf atom and 4 F fewer and the surface without its Hf atom and 4 F. The vacancy was also searched without the limit on moves, which gained 0.1 eV at most. More starts were then made from these states' forms and their relatives' (with other ligands, or more or fewer, on this slab or a like one), and most were first relaxed and ranked with a second learned potential. Such a start led DFT to the given form of [the starting surface] and [the surface with 4 Cl on its Hf atom and 4 F fewer]. This record's counts and times leave out that ranking, and the starts that weren't kept. Molecules' shapes and spins were searched with the learned potential OrbMol-v2. DFT relaxed the lowest one or few of each, and its own lowest is given. A lower form may exist."}, "known_errors": ["This sort missed our check against the temperatures at which chlorosilanes and TiCl₄ begin to etch fluoride powders, which tests only an order. Over 17 cases, the energy of an atom's whole removal from one flat face in r²SCAN+rVV10 put 28 of 38 like pairs (74%) in the measured order, where the mark was 75% and chance gives 50%. Those cases rest on seven slabs, and no other ligand or sort of surface was tested.", "A search with twice the effort and another seed led DFT to a form of one of the changed surfaces over 0.1 eV lower in 11 of 46 repeated cases (by up to 1.33 eV). Those repeats were made without any deeper search. On halides, slabs with 1.5 to 2.1 times the atoms changed 12 cases' energies by 0.076 eV on average (2.1% of their mean size), and by at most 0.22. VASP, on the same structures and where it found the same total moments, changed 26 cases' energies by 0.035 eV on average (1.3% of their mean size), and by at most 0.18. A finer k-mesh changed 24 cases' energies by 0.007 eV on average (0.2% of their mean size), and by at most 0.08.", "With two or more ligands on the atom, one search alone can miss a far lower form. ", "Molecules and crystals passed our check of the changes between like cases, against measured or tabulated enthalpies, which include the vibrations that these energies lack. r²SCAN+rVV10's mean errors, with their shares of the enthalpies' mean size, were 0.17 eV (5%) for 19 sublimations of halides, 0.10 eV (9%) for 13 gaseous dimers and adducts, 0.31 eV (33%) for 9 gas reactions that each exchange two to four F for Cl (half of it from InF₃ alone) and 0.33 eV (35%) for 4 reactions that form gaseous acetylacetonates. In the first two groups its values mostly lie above the enthalpies. On r²SCAN+rVV10's structures the four shares were 4, 8, 50 and 52% in HSE06-D3(BJ); 11, 10, 39 and 46% in rev-vdW-DF2; 43, 42, 41 and 53% in RPBE; 4, 5, 35 and 24% in ωB97M-V.", "Energies are electronic ones, extrapolated to no smearing, with no zero-point, thermal or entropy terms and no spin–orbit coupling. They hold for this slab and coverage, and the slab's size wasn't varied for this case.", "These are differences between minima. No barrier was calculated, nor any decomposition of the ligands, and each gas is the one written molecule, though some would condense or form larger ones."], "doubts": ["An amorphous surface has many unlike sites, and this is one site of one small model."], "values": [{"quantity": "energy to take up the last ligand from its acid", "definition": "[the surface with 3 Cl on its Hf atom and 3 F fewer] + HCl → [the surface with 4 Cl on its Hf atom and 4 F fewer] + HF", "eV": {"r²SCAN+rVV10": 0.53, "HSE06-D3(BJ)": 0.44, "rev-vdW-DF2": 0.57, "ωB97M-V": 0.45}}, {"quantity": "energy for the atom to leave with its ligands", "definition": "[the surface with 4 Cl on its Hf atom and 4 F fewer] → [the surface without its Hf atom and 4 F] + HfCl₄", "eV": {"r²SCAN+rVV10": 2.49, "HSE06-D3(BJ)": 2.21, "rev-vdW-DF2": 1.68, "ωB97M-V": 2.7}}, {"quantity": "energy for the atom to leave as its plain halide", "definition": "[the starting surface] → [the surface without its Hf atom and 4 F] + HfF₄", "eV": {"r²SCAN+rVV10": 3.19, "HSE06-D3(BJ)": 2.64, "rev-vdW-DF2": 2.25, "ωB97M-V": 3.29}}, {"quantity": "energy of the whole removal from this site", "definition": "[the starting surface] + 4 HCl → [the surface without its Hf atom and 4 F] + HfCl₄ + 4 HF", "eV": {"r²SCAN+rVV10": 3.95, "HSE06-D3(BJ)": 3.14, "rev-vdW-DF2": 3.09, "ωB97M-V": 4.04}}, {"quantity": "energy to take up the last ligand from another reagent", "definition": "[the surface with 3 Cl on its Hf atom and 3 F fewer] + SiCl₄ → [the surface with 4 Cl on its Hf atom and 4 F fewer] + SiFCl₃", "eV": {"r²SCAN+rVV10": -0.01, "HSE06-D3(BJ)": 0.0, "rev-vdW-DF2": 0.09, "ωB97M-V": -0.07}}, {"quantity": "energy of the whole removal from this site by that reagent", "definition": "[the starting surface] + 4 SiCl₄ → [the surface without its Hf atom and 4 F] + HfCl₄ + 4 SiFCl₃", "eV": {"r²SCAN+rVV10": 1.78, "HSE06-D3(BJ)": 1.4, "rev-vdW-DF2": 1.17, "ωB97M-V": 1.95}}], "notes": ["With 3 Cl, 1 of the surface's own F has gone to a new site, and that state's energy includes this, on which the methods can differ much.", "In the search for the surface with 4 Cl on its Hf atom and 4 F fewer, the learned potential met a form 0.19 eV below the given one, in which a ligand was no longer bonded to the reacting atom, and which DFT didn't calculate. That form was passed over, so the state may be metastable."], "states": {"about": "All of these are r²SCAN+rVV10's, unless a key names another method. An atom's number is its place in the cell, and a bonded neighbour is any atom within about 1.3 times the sum of the covalent radii. A slab's gap and edges are those of the whole thin slab at its k-points, surface states and underside included, so they aren't the material's own. Where a molecule has no bound empty level, its LUMO is a state of its box. The dipole is the whole cell's, and is positive where its positive end is on top. Numbers differ from state to state. Positions are those of the reacting atom, its ligands and their bonded neighbours, or of the atoms around a vacancy, with the vacuum along +z.", "each": [{"state": "the starting surface", "formula": "Hf₂₆O₂₆F₅₂", "other_starts_relaxed_by_dft_lie_higher_by_eV": [0.24], "bonded_neighbours_Å": {"Hf59": "F48 1.88, F13 2.02, F25 2.12, F28 2.12, F46 2.13, F42 2.18, O89 2.20"}, "bonds_that_tie_it_to_the_surface_Å": {"Hf59": [2.02, 2.12, 2.12, 2.13, 2.18, 2.2]}, "bader_charges_e": {"Hf59": 2.86}, "gap_eV": {"r²SCAN+rVV10": 4.99, "HSE06-D3(BJ)": 6.2}, "band_edges_from_the_vacuum_eV": {"r²SCAN+rVV10": {"highest_filled": -8.75, "lowest_empty": -3.75}, "HSE06-D3(BJ)": {"highest_filled": -9.54, "lowest_empty": -3.34}}, "dipole_e_Å": -0.16, "positions_Å": "F13 4.50 -0.51 15.27; F25 7.27 -3.07 15.65; F28 6.74 0.88 15.06; F42 4.94 -2.58 16.37; F46 8.11 -1.32 14.35; F48 6.92 -0.79 17.37; Hf59 6.40 -1.14 15.60; O89 5.67 -2.30 13.86"}, {"state": "the surface with 3 Cl on its Hf atom and 3 F fewer", "formula": "Hf₂₆O₂₆Cl₃F₄₉", "other_starts_relaxed_by_dft_lie_higher_by_eV": [0.08, 0.25, 0.57, 0.57, 0.59], "bonded_neighbours_Å": {"Hf56": "F25 1.97, F11 2.03, O86 2.15, Cl104 2.32, Cl103 2.52, Cl102 2.59"}, "bonds_that_tie_it_to_the_surface_Å": {"Hf56": [1.97, 2.03, 2.15]}, "ligands'_bonds_to_metal_atoms_Å": ["Cl: Cl102–Hf50 2.56, Cl102–Hf56 2.59", "Cl: Cl103–Hf53 2.54, Cl103–Hf56 2.52", "Cl: Cl104–Hf56 2.32"], "rise_from_its_starting_place_Å": 0.09, "bader_charges_e": {"Hf56": 2.66, "Cl102": -0.66, "Cl103": -0.65, "Cl104": -0.58, "sum over the ligands": -1.89}, "gap_eV": {"r²SCAN+rVV10": 4.69, "HSE06-D3(BJ)": 5.87}, "dipole_e_Å": -0.21}, {"state": "the surface with 4 Cl on its Hf atom and 4 F fewer", "formula": "Hf₂₆O₂₆Cl₄F₄₈", "other_starts_relaxed_by_dft_lie_higher_by_eV": [0.09, 0.25, 0.41, 0.43, 0.53], "bonded_neighbours_Å": {"Hf55": "F13 2.02, F25 2.06, O85 2.23, Cl102 2.32, Cl101 2.60, Cl104 2.62, Cl103 2.67"}, "bonds_that_tie_it_to_the_surface_Å": {"Hf55": [2.02, 2.06, 2.23]}, "ligands'_bonds_to_metal_atoms_Å": ["Cl: Cl101–Hf55 2.60, Cl101–Hf62 2.57", "Cl: Cl102–Hf55 2.32", "Cl: Cl103–Hf52 2.52, Cl103–Hf55 2.67", "Cl: Cl104–Hf49 2.52, Cl104–Hf55 2.62"], "rise_from_its_starting_place_Å": 0.32, "bader_charges_e": {"Hf55": 2.62, "Cl101": -0.65, "Cl102": -0.58, "Cl103": -0.66, "Cl104": -0.64, "sum over the ligands": -2.53}, "gap_eV": {"r²SCAN+rVV10": 4.72, "HSE06-D3(BJ)": 5.71}, "band_edges_from_the_vacuum_eV": {"r²SCAN+rVV10": {"highest_filled": -8.7, "lowest_empty": -3.99}, "HSE06-D3(BJ)": {"highest_filled": -9.33, "lowest_empty": -3.63}}, "dipole_e_Å": -0.18}, {"state": "HCl", "formula": "HCl", "bonded_neighbours_Å": {"H1": "Cl2 1.28"}, "bader_charges_e": {"H1": 0.29, "Cl2": -0.29}}, {"state": "HF", "formula": "HF", "bonded_neighbours_Å": {"H1": "F2 0.92"}, "bader_charges_e": {"H1": 0.72, "F2": -0.72}}, {"state": "the surface without its Hf atom and 4 F", "formula": "Hf₂₅O₂₆F₄₈", "other_starts_relaxed_by_dft_lie_higher_by_eV": [0.02, 0.18, 0.25, 0.31], "bonded_neighbours_Å": {"O84": "Hf52 2.00, Hf49 2.10, Hf50 2.25", "F23": "Hf49 1.91", "Hf52": "F45 1.90, F11 2.25, O84 2.00, O91 2.01, O81 2.18, O86 2.30", "F26": "Hf61 1.88", "Hf49": "F23 1.91, F5 2.12, O99 2.01, O85 2.07, O84 2.10, O98 2.19", "Hf61": "F26 1.88, F47 2.04, F34 2.06, F6 2.07, F33 2.09, F9 2.13, F17 2.20", "F44": "Hf70 1.89", "Hf54": "O81 2.01, O96 2.01, O99 2.02, O94 2.08, F24 2.04, F36 2.16"}, "gap_eV": {"r²SCAN+rVV10": 5.14, "HSE06-D3(BJ)": 6.32}, "dipole_e_Å": -0.27, "positions_Å": "F23 4.69 -2.60 16.43; F26 7.35 1.70 15.04; F44 -0.54 -2.48 16.90; Hf49 3.75 -2.59 14.77; Hf52 7.45 -3.10 13.52; Hf54 4.78 -5.40 12.50; Hf61 6.44 1.83 13.40; O84 5.61 -2.37 13.82"}, {"state": "HfCl₄", "formula": "HfCl₄", "bonded_neighbours_Å": {"Hf1": "Cl5 2.30, Cl4 2.30, Cl2 2.30, Cl3 2.30"}, "bader_charges_e": {"Hf1": 2.39, "Cl2": -0.6, "Cl3": -0.6, "Cl4": -0.6, "Cl5": -0.6}, "homo_lumo_gap_eV": {"r²SCAN+rVV10": 5.88, "HSE06-D3(BJ)": 6.82}, "positions_Å": "Hf1 7.74 7.34 7.63; Cl2 6.15 6.39 6.27; Cl3 7.35 9.60 7.80; Cl4 7.63 6.39 9.72; Cl5 9.83 6.98 6.74"}, {"state": "HfF₄", "formula": "HfF₄", "bonded_neighbours_Å": {"Hf1": "F5 1.89, F2 1.89, F4 1.89, F3 1.89"}, "bader_charges_e": {"Hf1": 2.78, "F5": -0.69}}, {"state": "SiCl₄", "formula": "SiCl₄", "bonded_neighbours_Å": {"Si1": "Cl3 2.02, Cl2 2.02, Cl5 2.02, Cl4 2.02"}, "bader_charges_e": {"Si1": 3.03, "Cl5": -0.76}}, {"state": "SiFCl₃", "formula": "SiCl₃F", "bonded_neighbours_Å": {"Si1": "F2 1.57, Cl3 2.01, Cl4 2.01, Cl5 2.01"}, "bader_charges_e": {"Si1": 3.14, "Cl5": -0.76}}]}, "run_times": ["r²SCAN+rVV10 relaxation in our DFT code, with the learned potential PET-MAD choosing the steps, 26 runs (99 to 104 atoms): 48 to 504 s each on 16 vCPUs (AMD EPYC, AMD EPYC 9755, Intel Xeon, Intel Xeon 6975P-C).", "r²SCAN+rVV10 single point in our DFT code, with a search for lower electronic states, 26 runs (99 to 104 atoms): 110 to 368 s each on 16 vCPUs (AMD EPYC, AMD EPYC 9755, Intel Xeon).", "search for low forms with the learned potential PET-MAD and D3(BJ), 11 runs (99 to 104 atoms): 756 to 4,129 s each on 16 vCPUs (AMD EPYC, Intel Xeon).", "search for low forms with the learned potential PET-MAD and D3(BJ) (104 atoms): 1,740 s on 32 vCPUs (AMD EPYC).", "rev-vdW-DF2 single point in our DFT code, with a search for lower electronic states, 5 runs (99 to 104 atoms): 53 to 152 s each on 16 vCPUs (AMD EPYC, AMD EPYC 9755).", "RPBE single point in our DFT code, with a search for lower electronic states, 5 runs (99 to 104 atoms): 50 to 140 s each on 16 vCPUs (AMD EPYC, AMD EPYC 9755, Intel Xeon).", "HSE06-D3(BJ) single point in our DFT code, with a search for lower electronic states, 2 runs (104 atoms): 24 s each on one H100.", "ωB97M-V single point in our DFT code, with a search for lower electronic states, 2 runs (104 atoms): 55 to 63 s each on one H100.", "HSE06-D3(BJ) single point in our DFT code, with a search for lower electronic states, 3 runs (99 to 104 atoms): 599 to 1,126 s each on 16 vCPUs (AMD EPYC, Intel Xeon).", "ωB97M-V single point in our DFT code, with a search for lower electronic states, 3 runs (99 to 104 atoms): 1,665 to 6,629 s each on 16 vCPUs (AMD EPYC, Intel Xeon).", "search for a molecule's low forms with the learned potential OrbMol-v2, 6 runs (2 to 5 atoms): 9 to 18 s each on 8 vCPUs (AMD EPYC, Intel Xeon).", "r²SCAN+rVV10 relaxation of a molecule in our DFT code, with the learned potential OrbMol-v2 choosing the steps, 6 runs (2 to 5 atoms): 12 to 21 s each on 16 vCPUs (AMD EPYC).", "r²SCAN+rVV10 single point of a molecule in our DFT code, with a search for lower electronic states, 6 runs (2 to 5 atoms): 31 to 57 s each on 8 vCPUs (AMD EPYC).", "rev-vdW-DF2 single point of a molecule in our DFT code, with a search for lower electronic states, 6 runs (2 to 5 atoms): 18 to 26 s each on 8 vCPUs (AMD EPYC).", "RPBE single point of a molecule in our DFT code, with a search for lower electronic states, 6 runs (2 to 5 atoms): 9 to 12 s each on 8 vCPUs (AMD EPYC).", "HSE06-D3(BJ) single point of a molecule in our DFT code, with a search for lower electronic states, 4 runs (2 to 5 atoms): 17 to 28 s each on 8 vCPUs (AMD EPYC).", "ωB97M-V single point of a molecule in our DFT code, with a search for lower electronic states, 4 runs (2 to 5 atoms): 60 to 99 s each on 8 vCPUs (AMD EPYC).", "HSE06-D3(BJ) single point of a molecule in our DFT code, with a search for lower electronic states (5 atoms): 12 s on one H100.", "ωB97M-V single point of a molecule in our DFT code, with a search for lower electronic states (5 atoms): 16 s on one H200.", "HSE06-D3(BJ) single point of a molecule in our DFT code, with a search for lower electronic states (5 atoms): 11 s on one H200.", "ωB97M-V single point of a molecule in our DFT code, with a search for lower electronic states (5 atoms): 17 s on one H100."]}